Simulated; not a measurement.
{"film": "amorphous In–Ga–Zn oxide (In:Ga:Zn = 1:2:1)", "defect": "one added H", "method": "Plane-wave PAW DFT in VASP 6.6.1, with the potentials In_d, Ga_d_GW, Zn, O and H, at 450 eV, in a periodic amorphous cell of about 72 metal atoms, made self-consistent at the one k-point (¼, ¼, ¼). Each run begins with a rough one in PBEsol, which in a charged cell gives a BRMIX warning, as it starts from neutral atoms. Every run is a single point at a structure that r²SCAN relaxed in our DFT code, in a cell that a learned potential had quenched. A defect's structure is a minimum from a search about one site. It needn't be the lowest there, nor its charge the stable one. The cell has one defect for about 100 O, and a uniform background cancels any charge. Its O are matched to the perfect film's by the least movement, which also names any vacant site, and a distance from the defect is from the nearest of that site and its H. r²SCAN and LAK are meta-GGAs, and HSE06 is a screened hybrid. A shift is a core electron's binding energy, as XPS sees it, less its element's mean in the perfect cell. An initial-state shift has no hole, and is that of the depth of r²SCAN's 1s level, for the metals too. A shift with the hole comes from the cost in total energy of taking an electron from one atom's O 1s, In 3d, Ga 2p or Zn 2p shell and out of the cell, while the valence electrons relax, without spin, and the atoms and the other core electrons are held. That cost less the 1s level's depth is set against its mean over eight O, or two atoms of that metal, drawn at random from the perfect cell, and the difference is added to the initial-state shift. A defect's cell is aligned with the perfect one on the levels of the half of the atoms that lie furthest from the defect. The atoms described are any hydroxyl's O, the nearest metal to any H on metal and, where electrons are trapped, the nearby metal or pair of metals whose spheres gain most s electrons in r²SCAN. Beside an H, those must also match the metals that hold the electrons in our DFT code. If that leaves no O or no metal, the most changed one is added, which is that within 4 Å whose 1s level the defect moves most, up or down. In, Ga and Zn count as bonded to O within 2.65, 2.35 and 2.5 Å, and to H within 2.45, 2.2 and 2.25, and H to O within 1.3.", "film's_making": "The film is modelled by 8 cubic, periodic and stoichiometric cells of 171 atoms, with no surface and no hydrogen of their own. A learned potential cooled each from a melt, at 10 K/ps from 1,900 to 700 K, at no pressure. r²SCAN relaxed the cells to zero pressure, though a cube keeps a shear stress of about 1 GPa, and aged them: it put a vacancy (neutral, and +2) or a proton at each O, or a hydride beside each metal atom, relaxed, undid that and relaxed again, and kept any form that was over 0.04 eV lower with no O–O or metal–metal bond. A wider search can still find lower ones. A sputtered or ALD film isn't made so, and its structure may differ.", "known_errors": "An initial-state shift can have the wrong sign beside a defect: in our first 450 or so defects, r²SCAN's hole added 0.4 to 1.0 eV at a hydroxyl, and took 0.3 to 1.0 eV from a metal with trapped electrons, 0.2 ± 0.1 from a hydride's metal and 0.1 ± 0.2 from an O beside a vacancy. Beside a charged defect that was alone, with no free carriers, the shifts would be roughly 0.2 eV higher for each positive charge and lower for each negative one, which can be 100% of them, and that isn't added. The few drawn atoms leave the zero of the shifts with a hole unsure by about 0.04 eV, or 8% of a shift of 0.5 eV. In five defects' cells, a cutoff of 600 eV or four k-points moved r²SCAN's shifts by at most 0.01 eV, or 2% of their mean size. Between gases, such shifts were within about 5% of those of PySCF with all electrons, though each metal had only two or three gases. No larger cell was tried, and no second code has repeated a film.", "lab_check": "Against hydroxyls' measured O 1s shifts in eight crystalline hydroxides and oxyhydroxides, r²SCAN's were 14% (0.16 eV) off on average, mostly too small, which passes our bar of 25%. LAK's and HSE06's were 12% off. In amorphous InGaZnO₄, ZnGa₂O₄ and ZnAl₂O₄, seven separations of O 1s from a metal's line, less the same in that metal's own oxide, were 92% (0.23 eV) off in r²SCAN, which misses that bar, though the sources themselves scatter by 0.1 to 0.3 eV. The shifts of metal–metal bonds in GaSe and InSe had the right sign and were 33% too small, but are too few for a test. No shift at a vacancy or a hydride was checked.", "series": "XPS shifts: added H atoms in amorphous In–Ga–Zn oxide (In:Ga:Zn = 1:2:1)", "cell": {"name": "cell 7, site 159", "atoms_with_no_defect": "In18 Ga36 Zn18 O99", "side_Å": 12.81, "film's_density_g/cm³": 5.66}, "charge": "−1", "hydrogen_is": "a hydroxyl", "atoms_within_4_Å_of_the_defect_or_described_below,_by_their_numbers_in_this_cell,_xyz_in_Å": "H 171: 0.00 0.00 0.00; O 162: 0.99 0.16 -0.18; O 117: -1.39 -0.42 0.42; Ga 30: 1.44 0.75 1.51; Zn 67: 0.33 0.67 -2.24; Zn 57: -1.06 -2.04 -0.91; Ga 45: -0.72 -1.44 1.92; O 106: 0.18 -2.50 0.51; Zn 55: 1.84 -1.75 -0.40; O 78: -0.87 -0.79 -2.52; O 159: 0.76 -0.52 2.66; O 83: 0.40 2.29 1.66; Ga 36: -2.78 0.72 0.26; O 169: -0.79 2.44 -1.67; O 163: 1.58 -1.94 -2.27; O 141: 3.08 -1.57 1.05; In 11: 0.08 3.61 -0.10; O 124: 2.00 3.03 -0.81; O 122: -2.00 -0.58 3.09; O 100: -3.36 0.86 -1.53; O 103: -2.75 2.60 0.22; Ga 31: 2.30 1.94 -2.33; O 121: 3.17 1.28 1.80; Zn 63: -2.79 -0.67 -2.59", "about_this_form": ["Its H is bonded as at charge +1, and metals nearby trap the two further electrons. Except in Ga-rich films with no In, such forms nearly always lie over their site's form at +1 in HSE06, even with the Fermi level at the conduction edge.", "The film doesn't go back once this defect is undone, so its changes include a lasting rearrangement."], "atoms": [{"line": "O 1s of atom 162", "is": "a hydroxyl's O", "neighbours_(and_how_many_O_each_metal_has)": "Ga at 1.85 Å (4 O), Zn at 2.10 Å (4 O), Zn at 2.23 Å (3 O); H at 1.017 Å", "from_the_defect_Å": 1.02, "in_the_perfect_film": "Ga at 1.93 Å (4 O), Ga at 1.95 Å (4 O), Zn at 2.02 Å (4 O), Zn at 2.15 Å (4 O)", "moved_from_there_Å": 0.87, "initial-state_shift_in_r²SCAN_eV": 0.26, "of_which_the_change_from_the_perfect_film_eV": -0.54, "shift_with_the_hole_eV": {"r²SCAN": 0.72, "LAK": 0.78, "HSE06": 0.68}}, {"line": "Ga 2p of atom 31", "is": "a metal with a share of the trapped electrons", "neighbours": "O at 1.88, 1.89 and 1.92 Å; nearest metal Zn at 2.35 Å", "from_the_defect_Å": 3.81, "in_the_perfect_film": "O at 1.80, 1.82, 1.88 and 1.95 Å; nearest metal Zn at 3.03 Å", "moved_from_there_Å": 0.47, "s_electrons_gained_in_r²SCAN": 0.13, "initial-state_shift_in_r²SCAN_eV": -0.65, "of_which_the_change_from_the_perfect_film_eV": -0.83, "shift_with_the_hole_eV": {"r²SCAN": -1.13, "LAK": -1.23, "HSE06": -1.23}}, {"line": "Zn 2p of atom 67", "is": "a metal with a share of the trapped electrons", "neighbours": "O at 1.91, 2.16 and 2.23 Å; nearest metal Ga at 2.35 Å", "from_the_defect_Å": 2.37, "in_the_perfect_film": "O at 1.92, 1.93, 2.02 and 2.09 Å; nearest metal Zn at 2.85 Å", "moved_from_there_Å": 1.1, "s_electrons_gained_in_r²SCAN": 0.1, "initial-state_shift_in_r²SCAN_eV": 0.28, "of_which_the_change_from_the_perfect_film_eV": 0.19, "shift_with_the_hole_eV": {"r²SCAN": -0.33, "LAK": -0.38, "HSE06": -0.43}}], "other_atoms_within_4_Å": {"columns": "the atom (and its neighbours), its distance from the defect in Å, its initial-state shift in r²SCAN, and the change in that from the perfect film, in eV", "rows": ["O 117 (Ga2Zn, was Ga2Zn2) 1.51 -0.01 -0.17", "Ga 30 (4 O) 2.22 0.02 0.02", "Zn 57 (5 O) 2.47 -0.36 -0.24", "Ga 45 (5 O) 2.51 -0.10 -0.18", "O 106 (Ga2Zn2) 2.56 -0.26 -0.59", "Zn 55 (4 O) 2.57 -0.31 -0.27", "O 78 (InZn3) 2.78 -0.38 -0.01", "O 159 (Ga2Zn) 2.82 -0.22 0.15", "O 83 (InGa2) 2.86 0.15 0.16", "Ga 36 (4 O) 2.88 0.10 0.06", "O 169 (InGaZn) 3.05 -0.40 -0.25", "O 163 (InGaZn) 3.37 -0.71 -0.02", "O 141 (InGaZn) 3.61 -0.43 -0.10", "In 11 (6 O) 3.61 0.06 0.22", "O 124 (In2Ga) 3.72 -0.78 -0.30", "O 122 (Ga3) 3.73 0.05 -0.23", "O 100 (InGa2Zn) 3.79 -0.02 0.02", "O 103 (Ga3) 3.80 0.22 0.08", "O 121 (InGa2) 3.87 0.31 0.53", "Zn 63 (4 O) 3.87 -0.28 -0.16"]}, "initial-state_shifts_in_r²SCAN_of_the_cell's_98_O_other_than_a_hydroxyl's": {"mean_change_from_the_perfect_film_of_the_13_within_4_Å_eV": -0.06, "greatest_eV": {"here": 1.07, "at_the_same_sites_in_the_perfect_film": 0.83}, "number_over_+0.8_eV": {"here": 3, "at_the_same_sites_in_the_perfect_film": 2}}, "rough_addition_to_the_shifts_beside_the_defect_if_it_were_alone,_with_no_background_or_free_carriers,_as_a_point_charge_in_the_film's_calculated_static_permittivity_eV": -0.22, "mean_seconds_for_one_hole_on_16_vCPUs,_with_the_last_two_starting_from_r²SCAN's_orbitals": {"the start in PBEsol": 249, "r²SCAN": 382, "LAK": 424, "HSE06": 2608}, "run_times": ["r²SCAN ground state, with core levels and field gradients, in VASP, 2 runs (171 to 172 atoms): 662 to 722 s each on 16 vCPUs (AMD EPYC).", "single points with a core hole in r²SCAN, then LAK, then HSE06, in VASP, 3 runs (172 atoms): 3,422 to 4,005 s each on 16 vCPUs (Intel Xeon).", "LAK ground state, with core levels and field gradients, in VASP (172 atoms): 952 s on 16 vCPUs (AMD EPYC).", "HSE06 ground state, with core levels and field gradients, in VASP (172 atoms): 2,677 s on 16 vCPUs (Intel Xeon)."]}